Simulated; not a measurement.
{"pair": "B–Ca", "atomic_numbers": [5, 20], "series": ["Short-range repulsion between B and another atom", "Short-range repulsion between Ca and another atom"], "about": "The energy of two neutral atoms as they're pushed together, over that of the separate atoms in the same method. It sets how an ion scatters and slows in plasma etching, sputtering and implantation. Each value is that of the lowest electronic state found with the nuclei at rest. A real collision can be too fast to stay in that state, and can eject electrons, and in a solid the neighbours change the last few eV.", "method": "All-electron calculations in PySCF, spin-unrestricted, with scalar relativity (spin-free X2C), Gaussian nuclei, density fitting and no spin–orbit coupling. The basis is Dyall's uncontracted all-electron triple-zeta one, to which we added even-tempered diffuse functions, and d and f functions in its gaps. It has no counterpoise correction. Of the functionals, r²SCAN is the main one, and only ωB97M-V has a term for dispersion.", "search": "At each distance r²SCAN searched the spins and the numbers of filled σ, π, δ and φ orbitals, in the like double-zeta basis, with real orbitals and the symmetry C2v. It moved one electron at a time, tried the neighbouring distances' configurations and orbitals, and tried opposite spins on the two atoms. The other methods ranked up to twelve of its configurations within 2 eV of its lowest, in that basis. Its own lowest few and each of theirs were then run in the triple-zeta basis, where each method gives its lowest. They all start from r²SCAN's orbitals, so they can miss a state that it puts higher or lacks, as where Hartree–Fock would part the two spins further, or slide into another of the same symmetry. No solution's stability was tested, so one may be a saddle point, and too high. For each free atom, up to eight within 2 eV were run in every method. A d-block atom was also run from every high-spin filling of its s and d orbitals, and of their hybrids. Under about 100 eV, Hartree–Fock then made a like search of its own for the pair, and gives the lower of its two results. MP2 and CCSD(T) weren't run on that search's states.", "correlated_methods": "CCSD(T) is unrestricted MP2 in the triple-zeta basis, plus the difference between CCSD(T) and MP2 in the double-zeta one, without its highest empty orbitals. For the pair it's the lowest over the configurations that are lowest in r²SCAN, ωB97M-V or MP2. A run with an amplitude over 0.6 has broken down, and isn't counted, for the pair or for an atom. CCSD(T) also needs the same Hartree–Fock determinant in both bases. So under 100 eV it isn't given where a jump in the difference between their MP2 correlation energies suggests otherwise, as at about 0.2% of points. MP2 and CCSD(T) correlate all 25 electrons.", "formulas": "ZBL, Kr–C and Molière aren't calculations of this pair. They're the general screened Coulomb formulas that simulators of sputtering and implantation use, with the last two on Firsov's screening length, as in SDTrimSP's manual (Mutzke et al., report IPP 2019-02).", "numerical_checks": "A sample of 89 pairs was searched again, about twice as widely. Atoms with open d shells are the hardest to search, and there is one such atom in 39 of those pairs, and two in 14. Of the sample's 1845 distances, the second search was over 0.05 eV lower at 5 (at worst by 0.08 eV, for Mg–La at 2.2 Å, or 4% of its energy of 2.11 eV), and the first at 4 (at worst by 0.12 eV, for Br–Zr at 2 Å, or 7.1% of its energy of -1.67 eV). At 24 test geometries of 12 pairs, a much finer grid, exact integrals on the same density, and dropping fewer nearly dependent functions each moved r²SCAN's repulsion by at most 0.004 eV, and at most 0.7%.", "lab_check": "This sort of pair hasn't been checked against measurements, which we have only for pairs of noble gases. Pairs of noble gases missed our check against 26 curves of 14 pairs, which were fitted to the scattering of fast beams between 1954 and 1974, and mostly come from one review (Leonas, Sov. Phys. Usp. 15, 266 (1973)). At the middles of those curves, from 0.4 to 78 eV, r²SCAN's closest approach is off by a mean 5.4% (the mark was 5%, the signed mean is +3.7% and the worst 13%), CCSD(T)'s by 5.4% and the ZBL formula's by 9.7%. In its changes between pairs, of a mean 0.61 Å, r²SCAN is off by 21% (the mark was a third), with the right sign in 219 of the 222 over 0.1 Å.", "free_atoms_in_r²SCAN": {"B": {"spin": 1, "highest_filled_level_eV": -4.58}, "Ca": {"spin": 0, "highest_filled_level_eV": -3.83}}, "energies_eV": [{"distance_Å": 0.1, "r²SCAN": 7533.6, "LDA": 7526.8, "PBE0": 7533.2, "ωB97M-V": 7535.4, "Hartree–Fock": 7542.2, "MP2": 7534.5, "CCSD(T)": 7535.9, "ZBL": 7277.1, "Kr–C": 7559.0, "Molière": 7213.0}, {"distance_Å": 0.125, "r²SCAN": 5307.3, "LDA": 5300.0, "PBE0": 5306.8, "ωB97M-V": 5308.8, "Hartree–Fock": 5316.3, "MP2": 5308.2, "CCSD(T)": 5309.6, "ZBL": 5084.6, "Kr–C": 5297.8, "Molière": 5065.6}, {"distance_Å": 0.15, "r²SCAN": 3937.1, "LDA": 3929.5, "PBE0": 3936.7, "ωB97M-V": 3938.7, "Hartree–Fock": 3946.3, "MP2": 3938.5, "CCSD(T)": 3940.0, "ZBL": 3728.0, "Kr–C": 3900.5, "Molière": 3734.9}, {"distance_Å": 0.2, "r²SCAN": 2373.4, "LDA": 2366.2, "PBE0": 2373.3, "ωB97M-V": 2375.2, "Hartree–Fock": 2382.5, "MP2": 2375.7, "CCSD(T)": 2376.9, "ZBL": 2199.5, "Kr–C": 2329.8, "Molière": 2238.3}, {"distance_Å": 0.25, "r²SCAN": 1522.1, "LDA": 1516.1, "PBE0": 1522.2, "ωB97M-V": 1523.7, "Hartree–Fock": 1529.6, "MP2": 1524.0, "CCSD(T)": 1525.0, "ZBL": 1406.3, "Kr–C": 1514.5, "Molière": 1465.6}, {"distance_Å": 0.3, "r²SCAN": 1015.5, "LDA": 1010.4, "PBE0": 1015.7, "ωB97M-V": 1016.8, "Hartree–Fock": 1021.8, "MP2": 1016.9, "CCSD(T)": 1017.8, "ZBL": 948.4, "Kr–C": 1040.3, "Molière": 1019.9}, {"distance_Å": 0.35, "r²SCAN": 703.2, "LDA": 698.7, "PBE0": 703.5, "ωB97M-V": 704.5, "Hartree–Fock": 709.0, "MP2": 704.5, "CCSD(T)": 705.3, "ZBL": 664.9, "Kr–C": 742.7, "Molière": 742.1}, {"distance_Å": 0.4, "r²SCAN": 505.6, "LDA": 501.4, "PBE0": 506.0, "ωB97M-V": 506.9, "Hartree–Fock": 511.2, "MP2": 507.0, "CCSD(T)": 507.7, "ZBL": 480.4, "Kr–C": 545.7, "Molière": 558.4}, {"distance_Å": 0.45, "r²SCAN": 376.9, "LDA": 372.9, "PBE0": 377.3, "ωB97M-V": 378.1, "Hartree–Fock": 382.5, "MP2": 378.3, "CCSD(T)": 379.0, "ZBL": 355.7, "Kr–C": 410.0, "Molière": 431.0}, {"distance_Å": 0.5, "r²SCAN": 290.0, "LDA": 286.3, "PBE0": 290.3, "ωB97M-V": 291.2, "Hartree–Fock": 295.5, "MP2": 291.4, "CCSD(T)": 292.2, "ZBL": 268.8, "Kr–C": 313.8, "Molière": 339.4}, {"distance_Å": 0.6, "r²SCAN": 180.8, "LDA": 177.9, "PBE0": 181.1, "ωB97M-V": 181.8, "Hartree–Fock": 185.6, "MP2": 182.3, "CCSD(T)": 182.9, "ZBL": 161.1, "Kr–C": 191.8, "Molière": 219.8}, {"distance_Å": 0.7, "r²SCAN": 112.1, "LDA": 109.6, "PBE0": 112.4, "ωB97M-V": 113.0, "Hartree–Fock": 116.6, "MP2": 113.6, "CCSD(T)": 114.1, "ZBL": 101.5, "Kr–C": 122.7, "Molière": 148.1}, {"distance_Å": 0.8, "r²SCAN": 68.18, "LDA": 66.11, "PBE0": 68.46, "ωB97M-V": 68.98, "Hartree–Fock": 72.32, "MP2": 69.6, "CCSD(T)": 70.08, "ZBL": 66.45, "Kr–C": 81.35, "Molière": 102.5}, {"distance_Å": 0.9, "r²SCAN": 41.42, "LDA": 39.68, "PBE0": 41.73, "ωB97M-V": 42.18, "Hartree–Fock": 45.28, "MP2": 42.82, "CCSD(T)": 43.26, "ZBL": 44.79, "Kr–C": 55.49, "Molière": 72.34}, {"distance_Å": 1.0, "r²SCAN": 25.57, "LDA": 24.11, "PBE0": 25.92, "ωB97M-V": 26.34, "Hartree–Fock": 29.23, "MP2": 26.97, "CCSD(T)": 27.36, "ZBL": 30.91, "Kr–C": 38.74, "Molière": 51.76}, {"distance_Å": 1.1, "r²SCAN": 16.27, "LDA": 15.05, "PBE0": 16.65, "ωB97M-V": 17.05, "Hartree–Fock": 19.78, "MP2": 17.66, "CCSD(T)": 18.02, "ZBL": 21.74, "Kr–C": 27.57, "Molière": 37.44}, {"distance_Å": 1.2, "r²SCAN": 10.75, "LDA": 9.74, "PBE0": 11.17, "ωB97M-V": 11.57, "Hartree–Fock": 14.16, "MP2": 12.13, "CCSD(T)": 12.46, "ZBL": 15.53, "Kr–C": 19.92, "Molière": 27.32}, {"distance_Å": 1.3, "r²SCAN": 7.3, "LDA": 6.487, "PBE0": 7.773, "ωB97M-V": 8.197, "Hartree–Fock": 10.68, "MP2": 8.706, "CCSD(T)": 9.02, "ZBL": 11.26, "Kr–C": 14.59, "Molière": 20.08}, {"distance_Å": 1.4, "r²SCAN": 4.987, "LDA": 4.308, "PBE0": 5.495, "ωB97M-V": 5.958, "Hartree–Fock": 8.326, "MP2": 6.415, "CCSD(T)": 6.705, "ZBL": 8.263, "Kr–C": 10.79, "Molière": 14.84}, {"distance_Å": 1.5, "r²SCAN": 3.338, "LDA": 2.745, "PBE0": 3.849, "ωB97M-V": 4.337, "Hartree–Fock": 6.164, "MP2": 4.758, "CCSD(T)": 5.016, "ZBL": 6.133, "Kr–C": 8.055, "Molière": 11.03}, {"distance_Å": 1.6, "r²SCAN": 2.133, "LDA": 1.601, "PBE0": 2.624, "ωB97M-V": 3.114, "Hartree–Fock": 4.394, "MP2": 3.517, "CCSD(T)": 3.737, "ZBL": 4.6, "Kr–C": 6.057, "Molière": 8.235}, {"distance_Å": 1.8, "r²SCAN": 0.067, "LDA": -0.271, "PBE0": 0.567, "ωB97M-V": 1.173, "Hartree–Fock": 1.904, "MP2": 1.469, "CCSD(T)": 1.578, "ZBL": 2.663, "Kr–C": 3.484, "Molière": 4.642}, {"distance_Å": 2.0, "r²SCAN": -1.092, "LDA": -1.332, "PBE0": -0.604, "ωB97M-V": 0.018, "Hartree–Fock": 0.44, "MP2": 0.2, "CCSD(T)": 0.278, "ZBL": 1.595, "Kr–C": 2.04, "Molière": 2.649}, {"distance_Å": 2.2, "r²SCAN": -1.53, "LDA": -1.695, "PBE0": -1.046, "ωB97M-V": -0.437, "Hartree–Fock": -0.258, "MP2": -0.285, "CCSD(T)": -0.254, "ZBL": 0.984, "Kr–C": 1.211, "Molière": 1.527}], "closest_approach": {"about": "The turning point of a head-on collision with that energy in the centre-of-mass frame, by interpolating each method's energies.", "values": [{"energy_eV": 1, "distance_Å": {"r²SCAN": 1.698, "LDA": 1.656, "PBE0": 1.748, "ωB97M-V": 1.823, "Hartree–Fock": 1.908, "MP2": 1.859, "CCSD(T)": 1.872, "ZBL": 2.193, "Kr–C": 2.274, "Molière": 2.356}, "formulas'_errors_in_%_of_r²SCAN's_distance": {"ZBL": 29.1, "Kr–C": 33.9, "Molière": 38.7}, "of_the_methods_but_Hartree–Fock": {"spread_in_%_of_r²SCAN's_distance": 12.8, "against_ZBL": "all stop the atoms closer together"}}, {"energy_eV": 3, "distance_Å": {"r²SCAN": 1.526, "LDA": 1.481, "PBE0": 1.568, "ωB97M-V": 1.61, "Hartree–Fock": 1.699, "MP2": 1.644, "CCSD(T)": 1.66, "ZBL": 1.755, "Kr–C": 1.855, "Molière": 1.955}, "formulas'_errors_in_%_of_r²SCAN's_distance": {"ZBL": 15.0, "Kr–C": 21.6, "Molière": 28.1}, "of_the_methods_but_Hartree–Fock": {"spread_in_%_of_r²SCAN's_distance": 11.7, "against_ZBL": "all stop the atoms closer together"}}, {"energy_eV": 10, "distance_Å": {"r²SCAN": 1.218, "LDA": 1.194, "PBE0": 1.23, "ωB97M-V": 1.241, "Hartree–Fock": 1.326, "MP2": 1.257, "CCSD(T)": 1.267, "ZBL": 1.338, "Kr–C": 1.426, "Molière": 1.533}, "formulas'_errors_in_%_of_r²SCAN's_distance": {"ZBL": 9.8, "Kr–C": 17.0, "Molière": 25.9}, "of_the_methods_but_Hartree–Fock": {"spread_in_%_of_r²SCAN's_distance": 6.0, "against_ZBL": "all stop the atoms closer together"}}, {"energy_eV": 30, "distance_Å": {"r²SCAN": 0.966, "LDA": 0.956, "PBE0": 0.969, "ωB97M-V": 0.972, "Hartree–Fock": 0.994, "MP2": 0.976, "CCSD(T)": 0.979, "ZBL": 1.008, "Kr–C": 1.075, "Molière": 1.17}, "formulas'_errors_in_%_of_r²SCAN's_distance": {"ZBL": 4.4, "Kr–C": 11.2, "Molière": 21.1}, "of_the_methods_but_Hartree–Fock": {"spread_in_%_of_r²SCAN's_distance": 2.4, "against_ZBL": "all stop the atoms closer together"}}, {"energy_eV": 100, "distance_Å": {"r²SCAN": 0.723, "LDA": 0.719, "PBE0": 0.724, "ωB97M-V": 0.725, "Hartree–Fock": 0.732, "MP2": 0.726, "CCSD(T)": 0.727, "ZBL": 0.703, "Kr–C": 0.749, "Molière": 0.807}, "formulas'_errors_in_%_of_r²SCAN's_distance": {"ZBL": -2.7, "Kr–C": 3.5, "Molière": 11.6}, "of_the_methods_but_Hartree–Fock": {"spread_in_%_of_r²SCAN's_distance": 1.2, "against_ZBL": "all stop the atoms farther apart"}}, {"energy_eV": 300, "distance_Å": {"r²SCAN": 0.4933, "LDA": 0.4909, "PBE0": 0.4935, "ωB97M-V": 0.4941, "Hartree–Fock": 0.4969, "MP2": 0.4943, "CCSD(T)": 0.4947, "ZBL": 0.48, "Kr–C": 0.509, "Molière": 0.527}, "formulas'_errors_in_%_of_r²SCAN's_distance": {"ZBL": -2.7, "Kr–C": 3.1, "Molière": 6.9}, "of_the_methods_but_Hartree–Fock": {"spread_in_%_of_r²SCAN's_distance": 0.8, "against_ZBL": "all stop the atoms farther apart"}}, {"energy_eV": 1000, "distance_Å": {"r²SCAN": 0.302, "LDA": 0.3013, "PBE0": 0.302, "ωB97M-V": 0.3022, "Hartree–Fock": 0.3028, "MP2": 0.3022, "CCSD(T)": 0.3023, "ZBL": 0.2929, "Kr–C": 0.3056, "Molière": 0.3029}, "formulas'_errors_in_%_of_r²SCAN's_distance": {"ZBL": -3.0, "Kr–C": 1.2, "Molière": 0.3}, "of_the_methods_but_Hartree–Fock": {"spread_in_%_of_r²SCAN's_distance": 0.3, "against_ZBL": "all stop the atoms farther apart"}}, {"energy_eV": 3000, "distance_Å": {"r²SCAN": 0.1757, "LDA": 0.1755, "PBE0": 0.1757, "ωB97M-V": 0.1758, "Hartree–Fock": 0.176, "MP2": 0.1758, "CCSD(T)": 0.1758, "ZBL": 0.1694, "Kr–C": 0.1742, "Molière": 0.1701}, "formulas'_errors_in_%_of_r²SCAN's_distance": {"ZBL": -3.6, "Kr–C": -0.9, "Molière": -3.2}, "of_the_methods_but_Hartree–Fock": {"spread_in_%_of_r²SCAN's_distance": 0.2, "against_ZBL": "all stop the atoms farther apart"}}]}, "momentum_transfer_cross_section": {"about": "The classical scattering integral of 1 − cos θ over the impact area, at that energy in the centre-of-mass frame, by our own quadrature. A calculated curve counts only where it's positive, so the pair's attraction is left out. The nuclear stopping is the energy that the moving atom loses to one at rest, integrated over the impact area, and so is that area times half its loss in a head-on collision. It's for the elements' mean masses, and leaves out electronic stopping.", "values": [{"energy_eV": 100, "area_Å²": {"r²SCAN": 1.99, "LDA": 1.96, "PBE0": 1.99, "ωB97M-V": 2.0, "Hartree–Fock": 2.05, "MP2": 2.01, "CCSD(T)": 2.01, "ZBL": 1.98, "Kr–C": 2.24, "Molière": 2.65}, "formulas'_errors_in_%_of_r²SCAN's_area": {"ZBL": -0.7, "Kr–C": 12.8, "Molière": 33.2}, "nuclear_stopping": {"B on Ca": {"energy_in_the_laboratory_eV": 127, "eV_Å²": {"r²SCAN": 84.6, "ZBL": 84.0}}, "Ca on B": {"energy_in_the_laboratory_eV": 471, "eV_Å²": {"r²SCAN": 313.0, "ZBL": 311.0}}}}, {"energy_eV": 300, "area_Å²": {"r²SCAN": 1.04, "LDA": 1.03, "PBE0": 1.04, "ωB97M-V": 1.04, "Hartree–Fock": 1.06, "MP2": 1.05, "CCSD(T)": 1.05, "ZBL": 0.966, "Kr–C": 1.09, "Molière": 1.22}, "formulas'_errors_in_%_of_r²SCAN's_area": {"ZBL": -7.3, "Kr–C": 4.8, "Molière": 17.6}, "nuclear_stopping": {"B on Ca": {"energy_in_the_laboratory_eV": 381, "eV_Å²": {"r²SCAN": 133.0, "ZBL": 123.0}}, "Ca on B": {"energy_in_the_laboratory_eV": 1412, "eV_Å²": {"r²SCAN": 492.0, "ZBL": 456.0}}}}, {"energy_eV": 1000, "area_Å²": {"r²SCAN": 0.409, "LDA": 0.407, "PBE0": 0.409, "ωB97M-V": 0.41, "Hartree–Fock": 0.412, "MP2": 0.41, "CCSD(T)": 0.41, "ZBL": 0.387, "Kr–C": 0.429, "Molière": 0.439}, "formulas'_errors_in_%_of_r²SCAN's_area": {"ZBL": -5.4, "Kr–C": 4.7, "Molière": 7.3}, "nuclear_stopping": {"B on Ca": {"energy_in_the_laboratory_eV": 1270, "eV_Å²": {"r²SCAN": 174.0, "ZBL": 165.0}}, "Ca on B": {"energy_in_the_laboratory_eV": 4707, "eV_Å²": {"r²SCAN": 645.0, "ZBL": 610.0}}}}, {"energy_eV": 3000, "area_Å²": {"r²SCAN": 0.155, "LDA": 0.154, "PBE0": 0.155, "ωB97M-V": 0.155, "Hartree–Fock": 0.156, "MP2": 0.155, "CCSD(T)": 0.155, "ZBL": 0.144, "Kr–C": 0.155, "Molière": 0.15}, "formulas'_errors_in_%_of_r²SCAN's_area": {"ZBL": -7.1, "Kr–C": -0.2, "Molière": -3.1}, "nuclear_stopping": {"B on Ca": {"energy_in_the_laboratory_eV": 3809, "eV_Å²": {"r²SCAN": 198.0, "ZBL": 183.0}}, "Ca on B": {"energy_in_the_laboratory_eV": 14122, "eV_Å²": {"r²SCAN": 732.0, "ZBL": 680.0}}}}]}, "electronic_states": {"about": "In r²SCAN. The screening is the energy as a share of the bare nuclei's repulsion. The spin is the excess of electrons with one spin over those with the other, or 2S. Where S² is well over S(S + 1), the determinant mixes several spin states, and its spin needn't be the true ground state's. Other methods' spins are given where their lowest configuration's differs. A dipole is positive if the second atom's end is. The next configuration's energy is over the lowest's, and is given only where one that was run lies within 1 eV. It has to differ in its numbers of σ, π, δ or φ electrons, or of doubly filled orbitals.", "values": [{"distance_Å": 0.1, "screening": 0.523, "electrons": "13 σ, 12 π", "spin": 1, "S²": 0.76, "highest_filled_level_eV": -3.55, "dipole_D": 1.93, "spin_in_other_methods": {"Hartree–Fock": 5}, "next_configuration_eV": 0.14, "starts_tried": 14}, {"distance_Å": 0.125, "screening": 0.461, "electrons": "13 σ, 12 π", "spin": 1, "S²": 0.75, "highest_filled_level_eV": -3.6, "dipole_D": 1.69, "starts_tried": 13}, {"distance_Å": 0.15, "screening": 0.41, "electrons": "13 σ, 12 π", "spin": 1, "S²": 0.75, "highest_filled_level_eV": -3.7, "dipole_D": 1.43, "starts_tried": 10}, {"distance_Å": 0.2, "screening": 0.33, "electrons": "13 σ, 12 π", "spin": 1, "S²": 0.75, "highest_filled_level_eV": -3.82, "dipole_D": 1.05, "starts_tried": 6}, {"distance_Å": 0.25, "screening": 0.264, "electrons": "13 σ, 12 π", "spin": 1, "S²": 0.75, "highest_filled_level_eV": -3.79, "dipole_D": 0.86, "starts_tried": 6}, {"distance_Å": 0.3, "screening": 0.212, "electrons": "13 σ, 12 π", "spin": 1, "S²": 0.75, "highest_filled_level_eV": -3.73, "dipole_D": 0.67, "starts_tried": 6}, {"distance_Å": 0.35, "screening": 0.171, "electrons": "13 σ, 12 π", "spin": 1, "S²": 0.75, "highest_filled_level_eV": -3.69, "dipole_D": 0.42, "starts_tried": 6}, {"distance_Å": 0.4, "screening": 0.14, "electrons": "13 σ, 12 π", "spin": 1, "S²": 0.75, "highest_filled_level_eV": -3.75, "dipole_D": 0.01, "starts_tried": 6}, {"distance_Å": 0.45, "screening": 0.118, "electrons": "13 σ, 12 π", "spin": 1, "S²": 0.75, "highest_filled_level_eV": -4.01, "dipole_D": -0.58, "starts_tried": 6}, {"distance_Å": 0.5, "screening": 0.101, "electrons": "13 σ, 12 π", "spin": 1, "S²": 0.75, "highest_filled_level_eV": -4.69, "dipole_D": -1.27, "starts_tried": 6}, {"distance_Å": 0.6, "screening": 0.0754, "electrons": "14 σ, 11 π", "spin": 1, "S²": 0.76, "highest_filled_level_eV": -5.15, "dipole_D": 1.84, "starts_tried": 6}, {"distance_Å": 0.7, "screening": 0.0545, "electrons": "14 σ, 11 π", "spin": 1, "S²": 0.75, "highest_filled_level_eV": -4.19, "dipole_D": 2.44, "starts_tried": 6}, {"distance_Å": 0.8, "screening": 0.0379, "electrons": "14 σ, 11 π", "spin": 1, "S²": 0.75, "highest_filled_level_eV": -3.9, "dipole_D": 3.33, "starts_tried": 8}, {"distance_Å": 0.9, "screening": 0.0259, "electrons": "14 σ, 11 π", "spin": 1, "S²": 0.76, "highest_filled_level_eV": -3.88, "dipole_D": 4.3, "starts_tried": 9}, {"distance_Å": 1.0, "screening": 0.0178, "electrons": "14 σ, 11 π", "spin": 1, "S²": 0.76, "highest_filled_level_eV": -3.92, "dipole_D": 5.2, "starts_tried": 11}, {"distance_Å": 1.1, "screening": 0.0124, "electrons": "14 σ, 11 π", "spin": 1, "S²": 0.76, "highest_filled_level_eV": -3.92, "dipole_D": 5.95, "starts_tried": 11}, {"distance_Å": 1.2, "screening": 0.00895, "electrons": "14 σ, 11 π", "spin": 1, "S²": 0.76, "highest_filled_level_eV": -3.8, "dipole_D": 6.49, "starts_tried": 12}, {"distance_Å": 1.3, "screening": 0.00659, "electrons": "14 σ, 11 π", "spin": 1, "S²": 0.76, "highest_filled_level_eV": -3.53, "dipole_D": 6.81, "starts_tried": 14}, {"distance_Å": 1.4, "screening": 0.00485, "electrons": "14 σ, 11 π", "spin": 1, "S²": 0.77, "highest_filled_level_eV": -3.17, "dipole_D": 7.01, "next_configuration_eV": 0.76, "starts_tried": 13}, {"distance_Å": 1.5, "screening": 0.00348, "electrons": "14 σ, 11 π", "spin": 1, "S²": 0.77, "highest_filled_level_eV": -2.84, "dipole_D": 7.23, "next_configuration_eV": 0.42, "starts_tried": 16}, {"distance_Å": 1.6, "screening": 0.00237, "electrons": "14 σ, 11 π", "spin": 1, "S²": 0.77, "highest_filled_level_eV": -2.57, "dipole_D": 7.51, "next_configuration_eV": 0.09, "starts_tried": 17}, {"distance_Å": 1.8, "screening": 8.33e-05, "electrons": "15 σ, 10 π", "spin": 3, "S²": 3.75, "highest_filled_level_eV": -3.32, "dipole_D": 3.75, "next_configuration_eV": 0.59, "starts_tried": 17}, {"distance_Å": 2.0, "screening": -0.00152, "electrons": "15 σ, 10 π", "spin": 3, "S²": 3.76, "highest_filled_level_eV": -3.6, "dipole_D": 4.43, "starts_tried": 18}, {"distance_Å": 2.2, "screening": -0.00234, "electrons": "15 σ, 10 π", "spin": 3, "S²": 3.77, "highest_filled_level_eV": -3.71, "dipole_D": 5.0, "next_configuration_eV": 0.62, "starts_tried": 21}]}, "convergence_with_the_basis": [{"distance_Å": 0.2, "r²SCAN_eV": {"double_zeta": 2379.3, "triple_zeta": 2373.4, "quadruple_zeta": 2372.5}, "triple_over_quadruple_in_%": 0.0}, {"distance_Å": 0.5, "r²SCAN_eV": {"double_zeta": 294.4, "triple_zeta": 290.0, "quadruple_zeta": 289.9}, "triple_over_quadruple_in_%": 0.0}, {"distance_Å": 1.0, "r²SCAN_eV": {"double_zeta": 26.56, "triple_zeta": 25.57, "quadruple_zeta": 25.48}, "triple_over_quadruple_in_%": 0.3}, {"distance_Å": 1.5, "r²SCAN_eV": {"double_zeta": 3.648, "triple_zeta": 3.338, "quadruple_zeta": 3.312}, "triple_over_quadruple_in_%": 0.8}], "against_VASP": {"about": "How close VASP's PAW files can come. These are other runs than those above: r²SCAN without spin and with Fermi smearing of 0.3 eV, for the pair and its atoms, so that both codes treat spin and occupations alike. The values are free energies. VASP had its PBE-made files, a cubic box of 11 Å and the stated cutoff. Its error is against PySCF with all electrons, and includes those of its frozen cores, its overlapping spheres, its cutoff and its box, and that of PySCF's basis. The box's reached 3.5% in tests with Cs, at 3 eV. VASP's error is given as a percentage only where the all-electron repulsion is over 3 eV. A null is a run that didn't converge or finish, as VASP's may not where its spheres overlap far.", "values": [{"distance_Å": 0.6, "all_electrons_eV": 180.9, "VASP_eV": {"B and Ca_pv at 400 eV": 159.3, "B and Ca_sv at 400 eV": 166.7, "B_h_GW and Ca_sv_GW at 900 eV": 185.3}, "error_in_%": {"B and Ca_pv at 400 eV": -11.9, "B and Ca_sv at 400 eV": -7.8, "B_h_GW and Ca_sv_GW at 900 eV": 2.4}}, {"distance_Å": 0.7, "all_electrons_eV": 112.2, "VASP_eV": {"B and Ca_pv at 400 eV": 102.2, "B and Ca_sv at 400 eV": 101.2, "B_h_GW and Ca_sv_GW at 900 eV": 113.5}, "error_in_%": {"B and Ca_pv at 400 eV": -8.8, "B and Ca_sv at 400 eV": -9.8, "B_h_GW and Ca_sv_GW at 900 eV": 1.2}}, {"distance_Å": 0.8, "all_electrons_eV": 68.19, "VASP_eV": {"B and Ca_pv at 400 eV": 65.9, "B and Ca_sv at 400 eV": 65.18, "B_h_GW and Ca_sv_GW at 900 eV": 68.45}, "error_in_%": {"B and Ca_pv at 400 eV": -3.4, "B and Ca_sv at 400 eV": -4.4, "B_h_GW and Ca_sv_GW at 900 eV": 0.4}}, {"distance_Å": 0.9, "all_electrons_eV": 41.4, "VASP_eV": {"B and Ca_pv at 400 eV": 42.26, "B and Ca_sv at 400 eV": 42.31, "B_h_GW and Ca_sv_GW at 900 eV": 41.54}, "error_in_%": {"B and Ca_pv at 400 eV": 2.1, "B and Ca_sv at 400 eV": 2.2, "B_h_GW and Ca_sv_GW at 900 eV": 0.3}}, {"distance_Å": 1.0, "all_electrons_eV": 25.55, "VASP_eV": {"B and Ca_pv at 400 eV": 27.33, "B and Ca_sv at 400 eV": 26.93, "B_h_GW and Ca_sv_GW at 900 eV": 25.71}, "error_in_%": {"B and Ca_pv at 400 eV": 7.0, "B and Ca_sv at 400 eV": 5.4, "B_h_GW and Ca_sv_GW at 900 eV": 0.6}}, {"distance_Å": 1.1, "all_electrons_eV": 16.25, "VASP_eV": {"B and Ca_pv at 400 eV": 18.09, "B and Ca_sv at 400 eV": 17.17, "B_h_GW and Ca_sv_GW at 900 eV": 16.37}, "error_in_%": {"B and Ca_pv at 400 eV": 11.3, "B and Ca_sv at 400 eV": 5.7, "B_h_GW and Ca_sv_GW at 900 eV": 0.8}}, {"distance_Å": 1.2, "all_electrons_eV": 10.72, "VASP_eV": {"B and Ca_pv at 400 eV": 12.31, "B and Ca_sv at 400 eV": 11.22, "B_h_GW and Ca_sv_GW at 900 eV": 10.78}, "error_in_%": {"B and Ca_pv at 400 eV": 14.8, "B and Ca_sv at 400 eV": 4.7, "B_h_GW and Ca_sv_GW at 900 eV": 0.6}}, {"distance_Å": 1.3, "all_electrons_eV": 7.267, "VASP_eV": {"B and Ca_pv at 400 eV": 8.505, "B and Ca_sv at 400 eV": 7.558, "B_h_GW and Ca_sv_GW at 900 eV": 7.295}, "error_in_%": {"B and Ca_pv at 400 eV": 17.0, "B and Ca_sv at 400 eV": 4.0, "B_h_GW and Ca_sv_GW at 900 eV": 0.4}}, {"distance_Å": 1.4, "all_electrons_eV": 4.932, "VASP_eV": {"B and Ca_pv at 400 eV": 5.853, "B and Ca_sv at 400 eV": 5.136, "B_h_GW and Ca_sv_GW at 900 eV": 4.942}, "error_in_%": {"B and Ca_pv at 400 eV": 18.7, "B and Ca_sv at 400 eV": 4.1, "B_h_GW and Ca_sv_GW at 900 eV": 0.2}}, {"distance_Å": 1.5, "all_electrons_eV": 3.25, "VASP_eV": {"B and Ca_pv at 400 eV": 3.918, "B and Ca_sv at 400 eV": 3.407, "B_h_GW and Ca_sv_GW at 900 eV": 3.251}, "error_in_%": {"B and Ca_pv at 400 eV": 20.6, "B and Ca_sv at 400 eV": 4.9, "B_h_GW and Ca_sv_GW at 900 eV": 0.0}}, {"distance_Å": 1.6, "all_electrons_eV": 1.992, "VASP_eV": {"B and Ca_pv at 400 eV": 2.47, "B and Ca_sv at 400 eV": 2.114, "B_h_GW and Ca_sv_GW at 900 eV": 1.99}}, {"distance_Å": 1.8, "all_electrons_eV": 0.308, "VASP_eV": {"B and Ca_pv at 400 eV": 0.571, "B and Ca_sv at 400 eV": 0.387, "B_h_GW and Ca_sv_GW at 900 eV": 0.308}}]}, "run_times": ["a free atom's levels in PySCF, in r²SCAN and then Hartree–Fock, to choose its frozen core, 2 runs (1 atoms): 2 to 3 s each on 16 vCPUs (AMD EPYC).", "all-electron runs of a free atom in PySCF: a search of its configurations in r²SCAN, and then LDA, PBE0, ωB97M-V, Hartree–Fock, MP2 and CCSD(T), 2 runs (1 atoms): 6 to 37 s each on 16 vCPUs (AMD EPYC).", "all-electron runs of the pair at each distance in PySCF: a search of its configurations in r²SCAN, and then LDA, PBE0, ωB97M-V, Hartree–Fock, MP2 and CCSD(T) (2 atoms): 1,013 s on 16 vCPUs (AMD EPYC).", "a search of the pair's configurations, in all-electron Hartree–Fock in PySCF (2 atoms): 129 s on 16 vCPUs (AMD EPYC).", "all-electron r²SCAN single points without spin in PySCF, of the pair and its atoms (2 atoms): 30 s on 16 vCPUs (Intel Xeon)."]}